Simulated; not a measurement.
{"material": "amorphous Ge₀.₇Si₀.₃O₂ on monolayer WS₂", "family": "amorphous insulators on monolayer channels", "design": {"channel": "WS2", "host": "Ge", "guest": "Si", "share": 0.3, "nitrogen": 0}, "what": "one periodic stack of amorphous Ge₀.₇Si₀.₃O₂ and monolayer WS₂, with two interfaces", "formula": "W12Ge30H8O90S24Si13", "method": "A stack is periodic, with one perfect trigonal prismatic sheet of 12 formula units between the two faces of a film of the insulator. The film was melted and quenched alone by the learned potential PET-MAD, with every mass set to 25 u, and four hydrogens on each face, which extra anions balance (two H₂O in an oxide). Restraints kept it within 21 Å, the anions apart, and each hydrogen on an anion near its face. That potential, with D3's dispersion, laid the sheet on the film and set the stack's height. Then r²SCAN+rVV10 relaxed its atoms for up to about eight steps at Γ, and r²SCAN at one other k-point lined up the sheet and the film's middle by the potentials at their atoms. The insulator's edges are medians over 6 cells of the glass alone, which PET-MAD quenched and r²SCAN relaxed. They are from PBE0 with 1/ε∞ of exact exchange, in one snapshot of PET-MAD's zero-point and 300 K vibrations. The sheet is cut from the 2H crystal, as r²SCAN+rVV10 relaxes that. Its edges are the free sheet's in HSE06, each moved as spin–orbit coupling moves r²SCAN's. The code is our DFT code, but for the crystal, the spin–orbit shifts and the glass's ε∞, which are VASP's.", "check_against_measurements": {"summary": "This method failed its check, against 20 barriers for holes by photoemission on MoS₂ and WS₂ of one or more layers. A change of insulator was 1.31 eV off (root mean square), where 0.5 was allowed and predicting no change gives 1.28. The values were 1.0 eV off, and the worst, one each of TiO₂ and ZnO, 2.5 eV. Three changes of channel on silica were 0.95 eV off, against 0.57. Six conduction edges by internal photoemission were from 0.4 eV too low to 1.4 eV too high. These figures are from before hydrogen was tethered to the anions in the melt. The channel's gap, which the barrier for electrons subtracts, is unchecked, as are the density, the permittivity and the bonds.", "properties": {}}, "caveats": ["The barriers rest on the dipoles of the film's faces, which the potential and the assumed amount of hydrogen set, and the standard errors leave that out. The potential feels no long-range field, and nothing keeps a film unpolarised. So a stack's barriers are for the film's middle, between faces whose own can differ by 2 eV. An insulator that is grown on a sheet may meet it quite differently, and its screening of the sheet's gap isn't included.", "A stack has a gap if r²SCAN gives it over 0.3 eV at its one k-point. The others are averaged in, and the mean is unsound if they are the majority.", "By our own rule, a cell is partly crystallised if its cations' strongest Bragg peak is over half a perfect crystal's. Glassy ones have 0.15 to 0.4 of it, and some lie between.", "The hybrid's gaps of these glasses can miss those of real films by about 2 eV either way. Silica's is 9.9 eV against a measured 8.9 (Afanas'ev and Stesmans, 2000).", "The quick quench leaves defects in some films, such as molecules of water, or silicon with under four anions."], "this_stack": {"electron_barrier_ev": -0.192, "hole_barrier_ev": 5.546, "r2scan_gap_at_one_k_point_ev": 1.343}, "mean_of_all_stacks": {"electron_barrier_ev": 1.052, "hole_barrier_ev": 4.305, "percent_with_a_gap": 81.25}, "partly_crystallised": false, "strongest_bragg_peak_of_the_cations": 0.191, "closest_pair_across_without_hydrogen": {"atoms": "S–O", "angstrom": 2.81}, "hydrogens_on_no_anion": 0, "oxygens_with_two_or_more_hydrogens": 1, "silicons_with_under_four_anions": 0, "quench_ps": 14.4, "structure_from_learned_potential": {"lattice_angstrom": [[10.97, 0.0, 0.0], [-5.485, 9.5, 0.0], [0.0, 0.0, 28.338]], "sites_fractional": [["W", 0.1658, 0.6463, 0.0501], ["S", 0.8332, 0.3133, 0.9942], ["S", 0.8324, 0.3139, 0.1045], ["W", 0.3324, 0.979, 0.0498], ["S", 0.0004, 0.6473, 0.9946], ["S", 0.9988, 0.6459, 0.105], ["W", 0.1664, 0.1466, 0.0502], ["S", 0.8336, 0.8139, 0.9943], ["S", 0.8311, 0.8124, 0.1047], ["W", 0.3328, 0.4799, 0.0494], ["S", 0.0004, 0.1465, 0.9954], ["S", 0.9991, 0.147, 0.1051], ["W", 0.4996, 0.8138, 0.0493], ["S", 0.1657, 0.48, 0.9945], ["S", 0.1659, 0.4793, 0.1045], ["W", 0.4995, 0.3137, 0.0495], ["S", 0.1659, 0.9801, 0.9951], ["S", 0.1667, 0.9799, 0.1052], ["W", 0.6663, 0.6467, 0.0489], ["S", 0.3323, 0.3126, 0.9945], ["S", 0.334, 0.3147, 0.1047], ["W", 0.8328, 0.9797, 0.0497], ["S", 0.4991, 0.6467, 0.9938], ["S", 0.5002, 0.6482, 0.1032], ["W", 0.6668, 0.1466, 0.0495], ["S", 0.3319, 0.8115, 0.9951], ["S", 0.3336, 0.8136, 0.1049], ["W", 0.8331, 0.4803, 0.0492], ["S", 0.4999, 0.1467, 0.9947], ["S", 0.4995, 0.1465, 0.1042], ["W", 0.9991, 0.8129, 0.0499], ["S", 0.6662, 0.4796, 0.9939], ["S", 0.6664, 0.4806, 0.104], ["W", 0.9991, 0.313, 0.0496], ["S", 0.6669, 0.9804, 0.9943], ["S", 0.6658, 0.98, 0.1046], ["O", 0.6574, 0.1135, 0.7553], ["Ge", 0.6344, 0.1514, 0.8129], ["Si", 0.1287, 0.6436, 0.3103], ["O", 0.705, 0.9329, 0.5281], ["Si", 0.6414, 0.4931, 0.3296], ["Ge", 0.3058, 0.7618, 0.5458], ["Ge", 0.0391, 0.6365, 0.4868], ["Si", 0.3493, 0.2931, 0.7295], ["Ge", 0.6193, 0.4661, 0.2195], ["Ge", 0.9171, 0.1915, 0.8445], ["O", 0.3984, 0.4565, 0.5955], ["O", 0.8921, 0.713, 0.7131], ["O", 0.1662, 0.462, 0.4248], ["O", 0.5687, 0.4732, 0.2781], ["O", 0.1246, 0.4019, 0.6183], ["O", 0.3628, 0.1875, 0.2659], ["O", 0.6318, 0.2275, 0.6531], ["O", 0.5958, 0.4247, 0.5402], ["Ge", 0.8402, 0.1089, 0.5283], ["O", 0.8866, 0.5472, 0.5208], ["O", 0.4551, 0.0534, 0.8267], ["O", 0.9621, 0.1366, 0.7923], ["O", 0.8444, 0.2307, 0.5695], ["O", 0.0172, 0.8517, 0.4006], ["Ge", 0.2057, 0.91, 0.6123], ["O", 0.9107, 0.8336, 0.261], ["O", 0.4887, 0.8045, 0.7649], ["O", 0.2785, 0.3843, 0.2425], ["O", 0.0963, 0.8161, 0.4856], ["O", 0.9915, 0.5738, 0.4294], ["O", 0.8102, 0.5698, 0.3181], ["O", 0.4657, 0.6191, 0.4383], ["O", 0.7057, 0.3337, 0.816], ["O", 0.8335, 0.5201, 0.8942], ["Ge", 0.4739, 0.9761, 0.3806], ["Ge", 0.172, 0.9049, 0.3684], ["Ge", 0.3983, 0.1978, 0.3301], ["O", 0.6859, 0.3152, 0.4645], ["O", 0.4077, 0.7988, 0.8527], ["O", 0.7565, 0.8467, 0.4203], ["O", 0.3261, 0.3513, 0.4261], ["O", 0.3078, 0.3718, 0.6892], ["Si", 0.1294, 0.7109, 0.7917], ["O", 0.5107, 0.6783, 0.2746], ["Ge", 0.9245, 0.9436, 0.3958], ["Si", 0.3515, 0.9108, 0.8562], ["O", 0.7132, 0.5889, 0.4567], ["O", 0.4984, 0.8413, 0.3581], ["O", 0.6603, 0.5023, 0.6378], ["O", 0.3757, 0.9286, 0.5172], ["Si", 0.324, 0.4945, 0.4111], ["O", 0.1178, 0.8926, 0.6646], ["O", 0.4302, 0.5847, 0.8169], ["Ge", 0.7366, 0.4083, 0.6608], ["O", 0.484, 0.408, 0.759], ["Si", 0.0117, 0.9724, 0.2928], ["O", 0.4304, 0.048, 0.3326], ["O", 0.3858, 0.1774, 0.7082], ["Si", 0.6105, 0.8199, 0.5688], ["O", 0.0331, 0.9725, 0.7409], ["Ge", 0.4605, 0.1086, 0.6697], ["O", 0.0486, 0.6659, 0.2663], ["O", 0.6215, 0.6004, 0.3636], ["O", 0.7477, 0.4294, 0.7227], ["Ge", 0.5779, 0.5197, 0.587], ["O", 0.9909, 0.155, 0.8926], ["O", 0.3152, 0.9131, 0.4181], ["O", 0.9554, 0.5906, 0.7961], ["Ge", 0.8126, 0.5822, 0.7552], ["O", 0.5638, 0.0257, 0.2093], ["O", 0.6335, 0.9158, 0.6156], ["O", 0.6113, 0.0825, 0.4169], ["O", 0.3433, 0.5408, 0.3562], ["O", 0.5286, 0.5394, 0.1916], ["Ge", 0.2519, 0.353, 0.6305], ["O", 0.7098, 0.9214, 0.7058], ["Ge", 0.8627, 0.4449, 0.8486], ["O", 0.0886, 0.0204, 0.8333], ["Ge", 0.0406, 0.0437, 0.5862], ["O", 0.6556, 0.6997, 0.5743], ["Ge", 0.4158, 0.6914, 0.3216], ["O", 0.2751, 0.6731, 0.2867], ["Si", 0.0487, 0.8497, 0.7153], ["O", 0.1895, 0.8265, 0.8346], ["O", 0.5644, 0.3333, 0.3512], ["O", 0.5333, 0.4394, 0.865], ["O", 0.3704, 0.0603, 0.6164], ["O", 0.5696, 0.2949, 0.2032], ["O", 0.999, 0.108, 0.5359], ["O", 0.285, 0.2784, 0.3287], ["O", 0.2235, 0.6358, 0.7903], ["O", 0.1806, 0.624, 0.5107], ["O", 0.1374, 0.948, 0.3118], ["O", 0.1789, 0.1749, 0.6185], ["O", 0.8293, 0.1757, 0.4748], ["O", 0.717, 0.6231, 0.7942], ["O", 0.2708, 0.1094, 0.4779], ["Ge", 0.2173, 0.1717, 0.4291], ["O", 0.104, 0.933, 0.5696], ["O", 0.088, 0.1195, 0.263], ["Ge", 0.5767, 0.9482, 0.7284], ["O", 0.3346, 0.6312, 0.1926], ["Ge", 0.5374, 0.5099, 0.81], ["Ge", 0.7841, 0.9957, 0.6515], ["Si", 0.0767, 0.0865, 0.7832], ["O", 0.1433, 0.8008, 0.7454], ["O", 0.2755, 0.0987, 0.3835], ["O", 0.4526, 0.9547, 0.6912], ["Ge", 0.4106, 0.5588, 0.2286], ["O", 0.7322, 0.1063, 0.8509], ["Ge", 0.7183, 0.4672, 0.4949], ["Ge", 0.2687, 0.9493, 0.4767], ["Ge", 0.0209, 0.457, 0.3963], ["Ge", 0.6384, 0.6628, 0.4215], ["O", 0.0454, 0.4907, 0.3358], ["O", 0.1755, 0.7532, 0.3537], ["Ge", 0.9394, 0.3145, 0.6209], ["Ge", 0.8905, 0.6652, 0.2659], ["O", 0.3299, 0.9527, 0.9085], ["O", 0.974, 0.3731, 0.8438], ["O", 0.8586, 0.3018, 0.397], ["O", 0.0356, 0.1065, 0.4248], ["Si", 0.39, 0.7031, 0.806], ["O", 0.8977, 0.9483, 0.6246], ["Si", 0.7453, 0.2221, 0.4391], ["O", 0.8791, 0.1773, 0.6624], ["O", 0.2211, 0.764, 0.598], ["O", 0.8991, 0.4449, 0.6369], ["O", 0.2239, 0.2206, 0.7678], ["O", 0.4449, 0.7348, 0.5554], ["O", 0.8012, 0.5746, 0.2151], ["O", 0.9176, 0.981, 0.336], ["Si", 0.25, 0.2477, 0.2727], ["H", 0.4852, 0.235, 0.2227], ["H", 0.2957, 0.6754, 0.2123], ["H", 0.5289, 0.0122, 0.2411], ["H", 0.5961, 0.1238, 0.2031], ["H", 0.0308, 0.0975, 0.8824], ["H", 0.1253, 0.9564, 0.835], ["H", 0.4053, 0.0354, 0.9232], ["H", 0.6286, 0.4634, 0.8749]]}, "structure_after_r2scan": {"lattice_angstrom": [[10.97, 0.0, 0.0], [-5.485, 9.5, 0.0], [0.0, 0.0, 28.338]], "sites_fractional": [["W", 0.154, 0.6261, 0.0518], ["S", 0.8218, 0.2935, 0.996], ["S", 0.821, 0.2936, 0.1071], ["W", 0.3202, 0.9593, 0.0515], ["S", 0.988, 0.6271, 0.9962], ["S", 0.9876, 0.6263, 0.1071], ["W", 0.1546, 0.1268, 0.0524], ["S", 0.8219, 0.7943, 0.9961], ["S", 0.82, 0.7924, 0.1071], ["W", 0.3208, 0.4601, 0.0513], ["S", 0.9882, 0.1261, 0.9972], ["S", 0.9872, 0.1266, 0.1076], ["W", 0.4874, 0.794, 0.051], ["S", 0.1535, 0.4595, 0.9961], ["S", 0.1545, 0.4596, 0.107], ["W", 0.4877, 0.2941, 0.0518], ["S", 0.1533, 0.9604, 0.9966], ["S", 0.1544, 0.9594, 0.1074], ["W", 0.6546, 0.6271, 0.0509], ["S", 0.3204, 0.2926, 0.9964], ["S", 0.3219, 0.2948, 0.1074], ["W", 0.8209, 0.9598, 0.052], ["S", 0.4873, 0.6268, 0.9954], ["S", 0.4883, 0.6287, 0.1051], ["W", 0.6553, 0.127, 0.0516], ["S", 0.3195, 0.7917, 0.9963], ["S", 0.321, 0.7937, 0.1067], ["W", 0.8214, 0.4601, 0.0514], ["S", 0.4885, 0.1277, 0.9967], ["S", 0.4874, 0.1259, 0.1067], ["W", 0.9875, 0.7932, 0.0518], ["S", 0.6544, 0.4596, 0.9959], ["S", 0.6555, 0.4614, 0.1065], ["W", 0.9876, 0.2932, 0.0518], ["S", 0.6555, 0.9609, 0.996], ["S", 0.6534, 0.9598, 0.107], ["O", 0.6508, 0.1187, 0.7532], ["Ge", 0.6292, 0.1533, 0.8116], ["Si", 0.1379, 0.6511, 0.3099], ["O", 0.7115, 0.9394, 0.5279], ["Si", 0.6492, 0.4984, 0.3296], ["Ge", 0.3127, 0.7705, 0.5447], ["Ge", 0.0481, 0.6445, 0.4855], ["Si", 0.3524, 0.297, 0.7285], ["Ge", 0.6252, 0.4642, 0.2193], ["Ge", 0.9151, 0.1968, 0.8421], ["O", 0.4011, 0.4559, 0.5928], ["O", 0.8938, 0.7152, 0.7094], ["O", 0.1745, 0.4699, 0.4251], ["O", 0.5759, 0.474, 0.2785], ["O", 0.1313, 0.4103, 0.6187], ["O", 0.3673, 0.1911, 0.2663], ["O", 0.6352, 0.2337, 0.6506], ["O", 0.6053, 0.433, 0.5395], ["Ge", 0.8455, 0.1159, 0.5282], ["O", 0.8958, 0.5561, 0.5198], ["O", 0.4503, 0.052, 0.8252], ["O", 0.9602, 0.1445, 0.7891], ["O", 0.8504, 0.2377, 0.5694], ["O", 0.0235, 0.8577, 0.4003], ["Ge", 0.2095, 0.9165, 0.611], ["O", 0.9136, 0.8368, 0.261], ["O", 0.4866, 0.8066, 0.762], ["O", 0.286, 0.3921, 0.2432], ["O", 0.1065, 0.8242, 0.4848], ["O", 0.9974, 0.5786, 0.4289], ["O", 0.8183, 0.5773, 0.3191], ["O", 0.4737, 0.6256, 0.4388], ["O", 0.6983, 0.3353, 0.8147], ["O", 0.8247, 0.5323, 0.8895], ["Ge", 0.4826, 0.9841, 0.3793], ["Ge", 0.1766, 0.9099, 0.367], ["Ge", 0.4061, 0.2058, 0.3296], ["O", 0.6941, 0.3239, 0.4636], ["O", 0.4062, 0.7994, 0.8501], ["O", 0.7641, 0.8536, 0.42], ["O", 0.3338, 0.3583, 0.4257], ["O", 0.3221, 0.3842, 0.6878], ["Si", 0.1273, 0.7176, 0.7906], ["O", 0.5219, 0.6828, 0.2758], ["Ge", 0.9317, 0.9501, 0.3951], ["Si", 0.3495, 0.9105, 0.8561], ["O", 0.7229, 0.6003, 0.4572], ["O", 0.5084, 0.8487, 0.359], ["O", 0.6643, 0.5087, 0.6369], ["O", 0.384, 0.9382, 0.517], ["Si", 0.3323, 0.5022, 0.411], ["O", 0.1216, 0.8993, 0.6632], ["O", 0.4245, 0.5841, 0.8118], ["Ge", 0.7402, 0.4139, 0.6597], ["O", 0.4844, 0.4038, 0.7603], ["Si", 0.0167, 0.9771, 0.2916], ["O", 0.439, 0.0557, 0.3314], ["O", 0.3882, 0.1817, 0.7061], ["Si", 0.6162, 0.8275, 0.5687], ["O", 0.0244, 0.9773, 0.7364], ["Ge", 0.4644, 0.1144, 0.6679], ["O", 0.056, 0.674, 0.2671], ["O", 0.628, 0.6056, 0.3637], ["O", 0.7504, 0.4337, 0.7212], ["Ge", 0.5823, 0.5251, 0.586], ["O", 0.9925, 0.1664, 0.8902], ["O", 0.3261, 0.9207, 0.4177], ["O", 0.9537, 0.5972, 0.7934], ["Ge", 0.814, 0.5884, 0.7531], ["O", 0.4771, 0.9631, 0.2324], ["O", 0.6395, 0.9244, 0.6151], ["O", 0.6191, 0.0917, 0.4162], ["O", 0.3518, 0.5504, 0.3566], ["O", 0.5367, 0.5413, 0.193], ["Ge", 0.258, 0.36, 0.6302], ["O", 0.7129, 0.9298, 0.7056], ["Ge", 0.8545, 0.4467, 0.8476], ["O", 0.0816, 0.0219, 0.8291], ["Ge", 0.0442, 0.0501, 0.5866], ["O", 0.6588, 0.7056, 0.5745], ["Ge", 0.4263, 0.7005, 0.3212], ["O", 0.2861, 0.6846, 0.2877], ["Si", 0.0472, 0.8558, 0.7133], ["O", 0.1868, 0.8276, 0.8347], ["O", 0.571, 0.3394, 0.3524], ["O", 0.5432, 0.4594, 0.8649], ["O", 0.3743, 0.0667, 0.6144], ["O", 0.5788, 0.2932, 0.2047], ["O", 0.0043, 0.1158, 0.5363], ["O", 0.2912, 0.2846, 0.3287], ["O", 0.2211, 0.6422, 0.7867], ["O", 0.1896, 0.6321, 0.5096], ["O", 0.1414, 0.9509, 0.3107], ["O", 0.1799, 0.1804, 0.6199], ["O", 0.835, 0.1831, 0.4749], ["O", 0.7151, 0.6324, 0.7892], ["O", 0.2794, 0.117, 0.4766], ["Ge", 0.225, 0.1785, 0.4277], ["O", 0.1079, 0.941, 0.5686], ["O", 0.0942, 0.1252, 0.2627], ["Ge", 0.5759, 0.9527, 0.7272], ["O", 0.3458, 0.6424, 0.1948], ["Ge", 0.5396, 0.517, 0.8088], ["Ge", 0.7888, 0.0034, 0.6517], ["Si", 0.0713, 0.0903, 0.7795], ["O", 0.1428, 0.8141, 0.7458], ["O", 0.2814, 0.1031, 0.3825], ["O", 0.4553, 0.959, 0.688], ["Ge", 0.4203, 0.5658, 0.2289], ["O", 0.7297, 0.1074, 0.8478], ["Ge", 0.7275, 0.476, 0.4941], ["Ge", 0.2788, 0.958, 0.4753], ["Ge", 0.0304, 0.4644, 0.3954], ["Ge", 0.6457, 0.6701, 0.421], ["O", 0.0549, 0.4971, 0.3352], ["O", 0.1807, 0.7576, 0.3546], ["Ge", 0.9458, 0.3221, 0.6208], ["Ge", 0.8963, 0.6694, 0.2658], ["O", 0.33, 0.95, 0.9084], ["O", 0.9673, 0.3778, 0.8417], ["O", 0.8688, 0.3087, 0.3969], ["O", 0.043, 0.1124, 0.4245], ["Si", 0.3864, 0.7052, 0.8032], ["O", 0.9005, 0.9538, 0.6245], ["Si", 0.7534, 0.2304, 0.4382], ["O", 0.8858, 0.1851, 0.6622], ["O", 0.2242, 0.7705, 0.5962], ["O", 0.9032, 0.451, 0.636], ["O", 0.2194, 0.2221, 0.7634], ["O", 0.4507, 0.7427, 0.5553], ["O", 0.8076, 0.5735, 0.2161], ["O", 0.9256, 0.9885, 0.3356], ["Si", 0.2558, 0.2539, 0.2723], ["H", 0.4908, 0.2333, 0.2221], ["H", 0.3664, 0.7324, 0.2081], ["H", 0.4601, 0.0108, 0.2584], ["H", 0.532, 0.0356, 0.2097], ["H", 0.0279, 0.1039, 0.8817], ["H", 0.1214, 0.9609, 0.8324], ["H", 0.4042, 0.0258, 0.9264], ["H", 0.6398, 0.4848, 0.8747]]}, "definitions": "The barrier for holes is the channel's valence edge less the insulator's, and that for electrons is the insulator's conduction edge less the channel's. By our own rule, the glass's valence edge passes over one filled level for every 20 anions, which in oxides usually puts it 0.2 to 0.7 eV under the highest, and with nitrogen can put it further. Its conduction edge passes over up to as many empty levels that are spread over fewer than ten atoms.", "run_times": ["r²SCAN and HSE06 on the channel in our DFT code, 2 runs (3 to 12 atoms): 22 to 28 s each on 16 vCPUs (AMD EPYC, Intel Xeon).", "melt, quench and vibrations of the glass with PET-MAD, 6 runs (111 atoms): 1,515 to 1,641 s each on 4 vCPUs (AMD EPYC).", "r²SCAN relaxation of the glass in our DFT code, 6 runs (111 atoms): 100 to 684 s each on 16 vCPUs (AMD EPYC).", "levels of the glass in our DFT code, once with HSE06 and twice with dielectric-dependent PBE0, 6 runs (111 atoms): 326 to 715 s each on 16 vCPUs (AMD EPYC, Intel Xeon).", "melt and quench of the film with PET-MAD, 16 runs (141 atoms): 900 to 4,262 s each on 4 vCPUs (AMD EPYC, Intel Xeon).", "relaxation of the sheet on the film with PET-MAD and D3, 16 runs (177 atoms): 357 to 1,102 s each on 4 vCPUs (AMD EPYC, Intel Xeon).", "r²SCAN+rVV10 relaxation of the stack in our DFT code, 16 runs (177 atoms): 71 to 198 s each on 16 vCPUs (AMD EPYC, Intel Xeon)."]}